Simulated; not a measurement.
{"material": "amorphous Ge₁₄Se₄₇Te₃₉", "family": "infrared chalcogenide glasses", "design": {"base": "Se", "second": "Ge", "second_percent": 14, "third": "Te", "third_percent": 39, "fourth": null, "fourth_percent": 0}, "nominal_atomic_percent": {"Ge": 14.0, "Se": 47.0, "Te": 39.0}, "method": "One cell of this glass, which learned potentials quenched from the melt and DFT then relaxed. One cell's values scatter about the glass's. The melts were cooled under a load, which was chosen to bring six trial glasses near their measured densities. So fast a quench leaves more disorder than a real glass has, and the composition may really crystallise or unmix. VASP then calculated the cells in r²SCAN+rVV10 at one k-point, without spin. A cell counts as relaxed if no force is over 0.15 eV/Å. A learned potential proposes how the ions follow a strain or a field, and directions in which it slides are pinned. That can leave one cell's modulus a fifth too high. The moduli are Voigt's averages, an upper bound. Neighbours are counted within 0.4 Å of the sum of their covalent radii but not across four-membered rings, and their means are over the atoms. The mean bond length averages each kind of bond's median. The formation energy is from the elements' crystals and molecules, whose runs had their own cutoff and k-meshes, with no correction. The electrons' responses are plain r²SCAN's. The spectrum is of independent electrons on a finer mesh, with the empty bands raised by HSE06's shift. Tauc's line is fitted where α is 100,000 to 400,000 per cm. The index is at 1550 nm, from that spectrum alone. The index leaves out the defects' absorption, below the Tauc gap or under 0.25 eV in r²SCAN. A nearly gapless cell's index can be a fifth from the others'.", "check_against_measurements": {"summary": "Against measurements on chalcogenide films and glasses, this method's mean error, and its root-mean-square error in a change, were: density 3% low and 4% (32 cases, and 1 with no value); Young's modulus 14% low and 20% (32 cases); index 7% high and 11% (18 cases); dielectric constant κ 4% high and 24% (8 cases, and 2 with no value); Tauc gap 22% low and 29% (27 cases). Over amorphous materials of all sorts, they were 1% high and 2% for 50 bond lengths, and 1% high and 13% for 53 coordination numbers. Between like materials the Tauc gap did no better than predicting no change. There were too few cases to judge dielectric constant κ. No formation energy or thermal conductivity was compared.", "properties": {"density": {"bar": "met", "least_change_taken_as_resolved": "10%"}, "Young's modulus": {"bar": "missed, with an error in a change of 20%, against a bar of 13% and 44% for predicting no change", "least_change_taken_as_resolved": "22%"}, "refractive index": {"bar": "missed, with an error in a change of 11%, against a bar of 3.5% and 22% for predicting no change", "least_change_taken_as_resolved": "13%"}, "mean bond length": {"bar": "missed, with an error in a change of 2.7% among films, against a bar of 2% and 22% for predicting no change", "least_change_taken_as_resolved": "4%"}, "mean coordination number": {"bar": "missed, with an error in a change of 13% (15% among films), against a bar of 10% and 69% for predicting no change", "least_change_taken_as_resolved": "17%"}}, "failed": {"Tauc gap, between like materials": "an error in a change of 29%, against a bar of 9% and 24% for predicting no change"}}, "atoms_in_the_cell": {"Ge": 14, "Se": 47, "Te": 39}, "density_g_per_cm3": 4.829, "youngs_modulus_gpa": 16.845, "mean_coordination": 2.36, "mean_bond_length_angstrom": 2.539, "formation_energy_ev_per_atom": -0.021, "bulk_modulus_gpa": 12.17, "shear_modulus_gpa": 6.636, "failures": [], "structure_from_the_learned_potential": {"cubic_cell_side_angstrom": 14.835, "positions_angstrom": {"Ge": [[6.786, 0.814, 3.004], [5.304, 11.181, 0.215], [2.969, 9.999, 2.477], [6.645, 13.149, 5.926], [0.265, 11.71, 7.505], [1.627, 14.134, 9.828], [11.765, 1.686, 10.102], [10.092, 14.346, 12.694], [7.146, 12.45, 12.875], [14.713, 11.722, 3.9], [10.768, 9.147, 9.208], [9.041, 5.945, 8.99], [3.068, 12.048, 5.39], [1.635, 10.63, 10.843]], "Se": [[10.391, 11.491, 8.893], [3.06, 11.648, 0.788], [9.488, 12.042, 13.056], [1.45, 1.556, 14.813], [0.801, 10.563, 13.036], [12.788, 8.495, 8.056], [5.719, 10.569, 12.736], [11.474, 14.222, 10.712], [3.139, 12.394, 10.383], [6.325, 13.325, 0.095], [0.674, 14.037, 7.661], [11.516, 0.195, 14.436], [14.404, 10.845, 9.578], [1.559, 13.377, 4.13], [8.208, 1.298, 1.159], [2.035, 10.383, 6.728], [11.322, 5.224, 9.166], [4.652, 1.247, 2.102], [13.057, 12.531, 2.395], [7.222, 2.246, 4.816], [8.086, 0.762, 12.249], [8.821, 8.177, 8.272], [5.407, 6.825, 13.363], [6.096, 4.894, 14.46], [6.814, 10.824, 9.793], [11.22, 3.164, 11.895], [10.211, 2.19, 8.343], [0.709, 9.604, 3.119], [7.023, 13.884, 11.006], [10.631, 8.578, 11.482], [7.546, 14.548, 7.623], [7.244, 13.407, 3.647], [14.634, 12.972, 0.644], [3.976, 8.041, 1.658], [3.455, 5.425, 10.562], [4.399, 13.591, 6.61], [4.53, 10.751, 4.129], [7.369, 10.86, 6.122], [1.692, 4.823, 1.076], [8.189, 5.463, 11.141], [11.93, 4.456, 4.113], [13.375, 11.464, 5.868], [11.934, 8.661, 3.351], [3.143, 8.798, 10.526], [13.906, 2.175, 9.271], [1.808, 2.061, 6.338], [5.191, 3.917, 10.965]], "Te": [[10.047, 5.722, 14.05], [4.113, 1.869, 12.049], [0.275, 3.645, 11.245], [6.831, 5.467, 2.032], [3.483, 1.1, 9.476], [4.816, 9.975, 8.71], [12.731, 0.674, 5.222], [8.348, 6.134, 5.114], [1.418, 6.278, 6.864], [12.001, 6.345, 6.987], [5.567, 7.437, 5.291], [9.801, 1.829, 4.818], [13.381, 2.608, 13.178], [2.004, 14.256, 13.502], [4.157, 3.496, 3.341], [10.485, 0.639, 2.116], [9.905, 11.166, 6.375], [10.062, 14.782, 7.027], [7.273, 7.783, 11.866], [7.765, 4.518, 7.207], [12.925, 9.599, 12.343], [14.599, 0.494, 1.687], [2.819, 6.561, 4.556], [6.445, 9.319, 1.637], [12.291, 9.04, 0.708], [9.057, 11.055, 1.545], [14.289, 6.012, 1.175], [1.486, 7.695, 13.227], [9.745, 8.481, 14.798], [12.802, 3.758, 1.777], [9.495, 9.352, 3.655], [14.011, 7.069, 11.796], [2.453, 4.012, 8.109], [1.505, 3.011, 4.003], [13.432, 3.25, 5.804], [9.562, 4.874, 1.727], [5.331, 7.161, 7.958], [14.733, 14.219, 11.739], [2.288, 4.94, 13.285]]}}, "structure_relaxed_by_dft": {"cubic_cell_side_angstrom": 14.944, "positions_angstrom": {"Ge": [[6.955, 0.817, 2.996], [5.442, 11.367, 0.211], [3.048, 10.203, 2.374], [6.742, 13.381, 5.984], [0.473, 11.632, 7.631], [1.831, 14.147, 9.927], [11.728, 1.901, 10.206], [10.132, 14.476, 12.646], [7.254, 12.512, 12.881], [14.873, 11.77, 4.01], [10.71, 9.149, 9.237], [8.993, 5.973, 9.019], [3.17, 12.167, 5.381], [1.695, 10.662, 11.123]], "Se": [[10.44, 11.507, 8.995], [3.219, 11.967, 0.786], [9.621, 12.142, 12.851], [0.916, 1.582, 0.105], [0.668, 10.62, 13.244], [12.726, 8.465, 8.12], [5.798, 10.631, 12.875], [11.474, 14.51, 10.635], [3.248, 12.406, 10.675], [6.624, 13.422, 0.051], [0.821, 13.973, 7.785], [11.605, 0.068, 14.428], [14.713, 10.691, 9.67], [1.559, 13.479, 4.217], [8.322, 1.319, 1.12], [2.299, 10.437, 6.757], [11.281, 5.244, 9.242], [4.759, 1.064, 2.173], [13.06, 12.601, 2.723], [7.44, 2.406, 4.678], [8.083, 0.768, 12.355], [8.766, 8.195, 8.269], [5.415, 6.787, 13.379], [6.201, 4.842, 14.419], [6.846, 10.775, 9.925], [11.124, 3.237, 12.083], [10.414, 2.386, 8.225], [0.835, 9.72, 3.109], [6.966, 14.049, 11.105], [10.606, 8.609, 11.532], [7.551, 14.887, 7.637], [7.508, 13.561, 3.751], [14.792, 12.99, 0.423], [4.022, 8.323, 1.362], [3.967, 5.543, 10.407], [4.464, 13.767, 6.575], [4.635, 10.928, 4.042], [7.479, 11.11, 6.312], [1.601, 5.054, 1.268], [8.196, 5.517, 11.212], [12.017, 4.397, 4.071], [13.673, 11.315, 6.042], [12.217, 9.057, 3.3], [3.137, 8.739, 11.037], [13.908, 2.501, 9.47], [1.768, 1.992, 6.289], [5.501, 3.805, 11.187]], "Te": [[10.275, 5.904, 14.152], [3.87, 2.065, 11.964], [0.054, 3.81, 11.511], [6.869, 5.533, 1.833], [3.618, 1.024, 9.42], [4.806, 9.748, 9.082], [12.866, 0.603, 5.248], [7.747, 6.178, 5.206], [1.615, 6.148, 6.606], [12.019, 6.291, 7.038], [5.605, 7.919, 5.418], [10.0, 1.825, 4.779], [13.272, 2.435, 13.345], [1.512, 14.39, 13.859], [4.317, 3.372, 3.285], [10.636, 0.662, 2.045], [10.005, 11.407, 6.462], [10.1, 0.045, 7.132], [7.406, 7.816, 12.149], [7.689, 4.459, 7.315], [12.926, 9.641, 12.421], [14.188, 14.941, 2.009], [3.344, 6.53, 4.495], [6.54, 9.492, 1.645], [12.454, 9.332, 0.584], [9.063, 11.254, 1.585], [14.185, 5.986, 1.264], [1.336, 7.682, 13.341], [9.853, 8.568, 0.061], [12.75, 3.648, 1.699], [9.763, 9.522, 3.583], [13.955, 7.016, 11.907], [2.53, 3.932, 7.945], [1.635, 2.987, 3.944], [13.748, 3.179, 5.562], [9.6, 4.922, 1.649], [5.126, 6.912, 8.524], [14.852, 14.552, 11.59], [2.178, 4.974, 13.681]]}}, "run_times": ["melt and quench on a learned NEP in LAMMPS, and an anneal on PET-MAD-S 1.6, 6 runs (100 atoms): 1,098 to 1,154 s each on 4 vCPUs (AMD EPYC).", "r²SCAN+rVV10 relaxation in VASP, 6 runs (100 atoms): 895 to 1,883 s each on 16 vCPUs (AMD EPYC, Intel Xeon).", "a step, with no result, 4 runs: 66 to 161 s each on 16 vCPUs (AMD EPYC, Intel Xeon).", "r²SCAN+rVV10 elastic constants in VASP, 6 runs (100 atoms): 984 to 2,253 s each on 16 vCPUs (AMD EPYC, Intel Xeon).", "HSE06 levels in VASP, 4 runs (100 atoms): 253 to 345 s each on 16 vCPUs (AMD EPYC).", "r²SCAN optical spectrum in VASP, 4 runs (100 atoms): 557 to 1,071 s each on 16 vCPUs (AMD EPYC)."]}